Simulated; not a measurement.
{"formula": "NiPd2Pt2", "space_group": "R-3m", "property": "plasma frequency and Fermi velocity", "method": {"name": "r²SCAN", "program": "The DFT code and BoltzTraP2 26.3.1", "known_error": "In our tests on 28 metals, its plasma frequencies missed the measured ones by 13% in the median and were mostly too high, most of all in the magnets Fe and FeSn, at 1.7 and 2.6 times the measured."}, "notes": ["BoltzTraP2 interpolated the bands from 299 irreducible k-points. The sums over the Fermi surface are at 300 K, without spin–orbit coupling. The plasma frequency is Drude's, unscreened. All electrons are taken to have one mean free path λ, which isn't calculated. Correlations that make electrons heavier are left out.", "These are the figures of the magnetic order that is given, and can change much with that order.", "The remaining notes are on the crystal's structure and ground state.", "r²SCAN can give a metal moments that are too large, or that the real one lacks, and can choose the wrong order."], "caution": "The crystal's structure or ground state is in some doubt; see the notes after the results.", "values": {"plasma_frequency_eV": 6.58, "rms_fermi_velocity_1e5_m_per_s": 5.4, "resistivity_times_mean_free_path_1e-16_ohm_m2": 7.3, "lowest_plasma_frequency_eV": 4.03, "highest_plasma_frequency_eV": 7.53, "resistivity_times_mean_free_path_along_best_axis_1e-16_ohm_m2": 5.55, "resistivity_times_mean_free_path_along_worst_axis_1e-16_ohm_m2": 19.8, "spin_polarisation_of_current_percent": 1}, "structure": {"cell": {"a": 2.739, "c": 33.359}, "sites": [["Ni", "3a", 0, 0, 0], ["Pd", "6c", 0, 0, 0.1324], ["Pt", "6c", 0, 0, 0.395]], "relaxed_in": "r²SCAN", "starting_structure": "a calculated one from the Alexandria database"}, "ground_state": {"method": "r²SCAN", "program": "dft", "energy_above_hull_meV_per_atom": 10, "magnetic_order": "ferromagnetic"}, "notes_on_the_results": {"notes": ["The plasma frequency is 7.53 eV in the ab plane and 4.03 along c, with a root mean square of 6.58.", "The resistivity times λ is 5.55 × 10⁻¹⁶ Ω m² in the ab plane and 19.8 along c, with a harmonic mean of 7.30.", "The mean plasma frequency is 4.68 eV for the majority spin and 4.62 eV for the minority spin, which add in squares. In these sums the two spins have 0.21 and 0.61 states per eV and atom, with root-mean-square velocities of 7.57 and 4.40 × 10⁵ m/s. With one relaxation time, the current's spin polarisation is 1%, in favour of the majority spin.", "The remaining notes are on the crystal's structure and ground state.", "Another structure of this formula, one built by analogy with a form of CoPd₂Pt₂, in space group I4/mmm, lies 10 meV per atom below the crystal."]}, "run_times": {"this_property": ["r²SCAN single point with band energies, 3 runs (5 atoms, 1,600 k-points, spin-polarised): from 15 s (bands at 299 k-points) to 18 s (bands at 132 k-points) on 16 vCPUs (AMD EPYC), summing to 50 s.", "BoltzTraP2, band interpolation and Boltzmann transport, 2 runs (5 atoms, 22 bands): 36 s (299 irreducible k-points) and 47 s (132 irreducible k-points) on 4 vCPUs (Intel Xeon).", "Together these used 19 vCPU-minutes."]}}